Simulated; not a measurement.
{"property": "formation energy and charge levels of a defect in a 2D semiconductor or insulator", "host": "monolayer MoS₂ (2H)", "formula": "MoS2", "defect": "an interstitial of Mo inside the layer", "symbol": "Mo_i", "series": ["Interstitials in monolayer MoS₂, with what is put in changing", "Monolayers with Mo as an interstitial, with the host changing", "Mo_i in monolayer MoS₂, with the biaxial strain changing"], "method": "Plane-wave PAW DFT in our DFT code, on a free-standing monolayer that repeats only in its plane, with no symmetry and no vibrations. r²SCAN+rVV10 made 77 rough relaxations in a cell of 48 sites at one k-point, from different sites, remade bonds, random moves and net spins, and from the lowest neutral shapes among 120 relaxations in the learned potential PET-MAD and in another. r²SCAN+rVV10 relaxed the lowest few at each charge in the main cell of 108 sites at Γ, and HSE06, which has no dispersion here, relaxed the lowest few of those, and each charge's shape at the next. r²SCAN+rVV10 also tried HSE06's lowest. rev-vdW-DF2 relaxed only r²SCAN+rVV10's lowest, or failing that HSE06's. Each of these three functionals has its own lattice, which is held. Forces were brought under 0.025 eV/Å. The charges from −2 to +2 were tried. The screened hybrid is a single point on HSE06's structure. It is r²SCAN with a share of exact exchange that follows the sheet's calculated screening, from 6% at short range to 100% at long range. Spin–orbit coupling is only in the values that name it, which are single points with any moment along the normal. Each listed charge's lowest state in the main cell was tested by our DFT code's search for lower electronic states. A charged cell is corrected to a lone defect by our own form of the dielectric-slab correction (after Komsa and others, Phys. Rev. X 4, 031044), with r²SCAN+rVV10's static polarisabilities and the far atoms' potentials. The large cell has 243 sites.", "lab_check_and_known_error": "This kind missed its lab check for levels, sites and ionisation energies, and passed it for the type of doping. The levels were measured by tunnelling in Mo and W dichalcogenides on substrates, while these sheets are free, and are themselves uncertain by 0.1 to 0.35 eV. With spin–orbit shifts added, HSE06's one-electron levels missed 21 measured depths by 0.30 eV on average (14% of the gap, against a mark of 10%), mostly by being shallower, and ordered 87% of clearly different pairs rightly. Its charge transition levels missed 12 by 0.29 eV (15%), the screened hybrid's by 0.27 (14%), and both ordered only 55% rightly. HSE06 had the measured type of doping in 24 of 26 cases, and the site, shape or spin in 10 of 14, some of them measured on thicker crystals, and two hosts' ionisation energies missed by 3% on average. Before doubtful measurements were set aside those were 25 of 29, 10 of 15 and, for three hosts, 6%. No formation energy was checked against a measurement. In r²SCAN+rVV10, and mostly in Mo and W dichalcogenides, a cell about twice as large moved formation energies and levels by 0.02 eV on average (under 1% of the mean energy or gap), though a shallow carrier's can move by 0.2. In that functional VASP repeated 49 formation energies to 0.02 eV on average (0.7% of their mean size), and 99 levels to under 0.01 eV (0.3% of the gap). In 59 cases from across this kind, a search with three times the starts found an HSE06 state that was over 0.1 eV lower (4% of a typical gap) at 10 of 195 charges, by up to 0.85 eV, though at none in a Mo or W dichalcogenide.", "definitions": "A defect counts as named while its guests stay near their sites and no other atom leaves its own by most of a bond. Other defects of the same atoms, such as swaps, weren't searched in full. Charge transition levels are thermodynamic, between the lowest shapes and spins found at each charge, and include the weakly screened energy of charging a sheet in vacuum. Of the band gaps, only the screened hybrid's and G₀W₀'s have that energy too, so a level just beyond another method's edge (a negative depth) can be inside a free sheet's gap. The screened hybrid's depths can be a few tenths of an eV too large, as its gap is mostly wider than G₀W₀'s and lacks spin–orbit coupling. A substrate or a dielectric would narrow the gap, and make donors and acceptors shallower. A carrier spreads over the cell if its mean weight on the outer half of the atoms is over 60% of that on all. A charge that is only such a carrier isn't counted, and a method that doesn't hold a charge has no value for its levels. A defect that is positive at mid-gap acts as a donor, and one that is negative as an acceptor, while a neutral one may still be a deep trap. There two charges are given where a level lies within 0.1 eV, and a neutral defect's spread carrier counts as given up. The screening length is 2π times the in-plane polarisability. One-electron levels are Kohn–Sham eigenvalues above that method's valence band, aligned by the far atoms with no charge correction. They're among the ten bands on either side of the last filled one, less those that spread over the cell. Without spin or spin–orbit coupling each holds two electrons. HSE06's solid reservoirs have r²SCAN+rVV10's cells, which are scaled to its own minimum unless they hold layers, chains or molecules. In a limit that is rich in one of the host's elements, the monolayer sets the other's, and no further compound is considered. A method in which the monolayer is unstable against its elements has no such limits. Heights count from the bent sheet, and nearest atoms are in Å from the defect's middle, with z along the normal. Moments are Hirshfeld's. A small v is a vacancy.", "notes": ["In HSE06 and r²SCAN+rVV10 neutral Mo_i is metastable, since the same atoms are lower as another defect, which is described at the end. No barrier between them was calculated, and no other neutral value is of that form.", "In HSE06 the level to the charge +2 lies well inside the valence band, and isn't listed.", "In HSE06 the level to the charge -2 lies well inside the conduction band, and isn't listed."], "host_values": {"lattice_constants_Å": {"HSE06": [3.15], "r²SCAN+rVV10": [3.172], "rev-vdW-DF2": [3.17]}, "bonds_in_HSE06_Å": {"Mo–S": [2.39]}, "band_gap_eV": {"HSE06": 2.22, "screened hybrid": 2.75, "r²SCAN+rVV10": 1.77, "rev-vdW-DF2": 1.73, "r²SCAN+rVV10 with spin–orbit coupling": 1.73, "G₀W₀ from r²SCAN, on HSE06's structure": 2.49}, "valence_band_from_the_vacuum_eV": {"HSE06": -6.38, "screened hybrid": -6.66, "r²SCAN+rVV10": -6.16, "rev-vdW-DF2": -6.16, "r²SCAN+rVV10 with spin–orbit coupling": -6.12}, "static_screening_length_in_r²SCAN+rVV10_Å": 42.2, "formation_energy_eV_per_formula_unit": {"HSE06": -2.92, "r²SCAN+rVV10": -2.78, "rev-vdW-DF2": -2.68}}, "formation_energy_when_neutral_eV": {"caution": "Some of these results are doubtful; see the notes after them.", "from bcc Mo": {"HSE06": 4.43, "r²SCAN+rVV10": 4.31, "rev-vdW-DF2": 4.29, "r²SCAN+rVV10 in the large cell": 4.28}, "Mo-rich": {"HSE06": 4.43, "r²SCAN+rVV10": 4.31, "rev-vdW-DF2": 4.29}, "S-rich": {"HSE06": 7.35, "r²SCAN+rVV10": 7.09, "rev-vdW-DF2": 6.96}, "notes_on_the_results": {"caution": ["At the charge 0 the same atoms were 0.9 eV lower as another defect, in HSE06, which isn't counted."]}}, "energy_released_as_the_free_neutral_atom_joins_the_sheet_eV": {"HSE06": 0.84, "r²SCAN+rVV10": 1.68, "rev-vdW-DF2": 2.47, "r²SCAN+rVV10 in the large cell": 1.71}, "charge_with_the_Fermi_level_at_mid_gap": {"HSE06": "0", "screened hybrid": "0", "r²SCAN+rVV10": "0", "rev-vdW-DF2": "0"}, "charges_stable_within_the_gap": {"HSE06": [1, 0], "screened hybrid": [1, 0, -1]}, "charge_transition_levels": [{"transition": "(+1/0)", "caution": "Some of these results are doubtful; see the notes after them.", "from_the_vacuum_eV": {"HSE06": -5.95, "screened hybrid": -5.96, "r²SCAN+rVV10": -5.92, "rev-vdW-DF2": -5.99, "r²SCAN+rVV10 with spin–orbit coupling": -5.92, "r²SCAN+rVV10 in the large cell": -5.91}, "above_the_valence_band_eV": {"HSE06": 0.42, "screened hybrid": 0.7, "r²SCAN+rVV10": 0.24, "rev-vdW-DF2": 0.17, "r²SCAN+rVV10 with spin–orbit coupling": 0.2, "r²SCAN+rVV10 in the large cell": 0.25}, "below_the_conduction_band_eV": {"HSE06": 1.8, "screened hybrid": 2.05, "r²SCAN+rVV10": 1.53, "rev-vdW-DF2": 1.56, "r²SCAN+rVV10 with spin–orbit coupling": 1.53, "r²SCAN+rVV10 in the large cell": 1.51}, "notes_on_the_results": {"caution": ["At the charge 0 the same atoms were 0.9 eV lower as another defect, in HSE06, which isn't counted."]}}, {"transition": "(0/-1)", "caution": "Some of these results are doubtful; see the notes after them.", "from_the_vacuum_eV": {"HSE06": -4.14, "screened hybrid": -4.15, "r²SCAN+rVV10": -4.18, "rev-vdW-DF2": -4.21, "r²SCAN+rVV10 with spin–orbit coupling": -4.18, "r²SCAN+rVV10 in the large cell": -4.19}, "above_the_valence_band_eV": {"HSE06": 2.24, "screened hybrid": 2.51, "r²SCAN+rVV10": 1.98, "rev-vdW-DF2": 1.95, "r²SCAN+rVV10 with spin–orbit coupling": 1.95, "r²SCAN+rVV10 in the large cell": 1.97}, "below_the_conduction_band_eV": {"HSE06": -0.02, "screened hybrid": 0.24, "r²SCAN+rVV10": -0.21, "rev-vdW-DF2": -0.22, "r²SCAN+rVV10 with spin–orbit coupling": -0.22, "r²SCAN+rVV10 in the large cell": -0.2}, "notes_on_the_results": {"caution": ["At the charge 0 the same atoms were 0.9 eV lower as another defect, in HSE06, which isn't counted."]}}], "agreement_of_the_methods": "HSE06, r²SCAN+rVV10 and rev-vdW-DF2 agree on the sign of the formation energy from the elements, and span 0.14 eV, or 3% of the largest. HSE06, screened hybrid, r²SCAN+rVV10 and rev-vdW-DF2 agree on its charge at mid-gap. From the vacuum, the 4 functionals' (+1/0) levels span 0.07 eV, or 3% of HSE06's gap. From the vacuum, the 4 functionals' (0/-1) levels span 0.07 eV, or 3% of HSE06's gap.", "states": [{"charge": 1, "method": "HSE06", "net_spin_μB": 1, "structure": "One Mo lies 1.08 Å along the normal from a site of Mo, with 7 Mo at 2.15 and 3.41 (×6) Å and 3 S at 2.28 Å. From it, that site's other neighbours are 3 S at 3.54 Å. One Mo lies 1.07 Å along the normal from a site of Mo, with 7 Mo at 2.15 and 3.40 (×6) Å and 3 S at 2.28 Å.", "largest_moments_μB": ["Mo 0.14", "Mo 0.14", "Mo 0.14", "Mo 0.14", "Mo 0.14", "Mo 0.14"], "Bader_charges_e": ["Mo +0.99", "Mo +0.99"], "one_electron_levels_in_the_gap_eV": {"HSE06": ["0.32: up, filled, 61% on Mo, 39% on S", "1.97 (×2): up, empty, 71% on Mo, 29% on S", "0.10 (×2): down, filled, 73% on Mo, 27% on S", "0.95: down, empty, 62% on Mo, 38% on S", "1.96 (×2): down, empty, 71% on Mo, 29% on S"], "r²SCAN+rVV10 with spin–orbit coupling": ["0.09: filled", "0.27: filled", "0.57: empty", "1.38 (×2): empty", "1.41 (×2): empty"]}, "charge_correction_eV": 0.8, "nearest_atoms": ["Mo 0.00 0.00 -1.09", "Mo 0.00 0.00 1.06", "S 0.00 2.19 1.70", "S 1.89 -1.09 1.70", "S -1.89 -1.09 1.70", "S 0.00 2.19 -1.72", "S 1.89 -1.10 -1.72", "S -1.90 -1.09 -1.72", "Mo -3.23 -0.03 -0.01", "Mo -1.64 -2.78 -0.01", "Mo -1.59 2.81 -0.01", "Mo 1.64 -2.78 -0.01", "Mo 3.23 -0.03 -0.01", "Mo 1.59 2.81 -0.01", "S 3.16 1.83 1.51", "S 3.17 1.83 -1.53", "S -3.17 1.83 1.51", "S 0.00 -3.66 1.52", "S 0.00 -3.66 -1.53", "S -3.17 1.83 -1.53"]}, {"charge": 0, "method": "HSE06", "net_spin_μB": 0, "structure": "One Mo lies 1.09 Å along the normal from a site of Mo, with 7 Mo at 2.16 and 3.40 (×6) Å and 3 S at 2.28 Å. From it, that site's other neighbours are 3 S at 3.57 Å. One Mo lies 1.06 Å along the normal from a site of Mo, with 7 Mo at 2.16 and 3.39 (×6) Å and 3 S at 2.27 Å.", "Bader_charges_e": ["Mo +1.02", "Mo +1.02"], "one_electron_levels_in_the_gap_eV": {"HSE06": ["0.20 (×2): filled, 73% on Mo, 27% on S", "0.60: filled, 61% on Mo, 39% on S", "2.19 (×2): empty, 72% on Mo, 28% on S"], "r²SCAN+rVV10 with spin–orbit coupling": ["0.12 (×2): filled", "0.21 (×2): filled", "0.54 (×2): filled", "1.59 (×2): empty", "1.63 (×2): empty"]}, "nearest_atoms": ["Mo 0.00 0.00 -1.11", "Mo 0.00 0.00 1.04", "S 0.00 2.17 1.72", "S 1.88 -1.09 1.72", "S -1.88 -1.08 1.72", "S 0.00 2.18 -1.77", "S 1.89 -1.09 -1.77", "S -1.89 -1.09 -1.77", "Mo -3.22 -0.03 -0.02", "Mo 3.22 -0.03 -0.02", "Mo 1.58 2.80 -0.02", "Mo -1.63 -2.78 -0.02", "Mo -1.59 2.80 -0.02", "Mo 1.63 -2.78 -0.02", "S 3.15 1.82 1.50", "S -3.16 1.82 1.50", "S 3.16 1.82 -1.54", "S 0.00 -3.65 1.50", "S 0.00 -3.66 -1.54", "S -3.17 1.83 -1.54"]}, {"charge": -1, "method": "HSE06", "net_spin_μB": 1, "structure": "One Mo lies 1.10 Å along the normal and 0.07 Å sideways from a site of Mo, with 7 Mo at 2.20, 3.35 (×2), 3.42 (×2) and 3.47 (×2) Å and 3 S at 2.27 Å. From it, that site's other neighbours are 3 S at 3.56 and 3.60 (×2) Å. One Mo lies 1.10 Å along the normal and 0.07 Å sideways from a site of Mo, with 7 Mo at 2.20, 3.35 (×2), 3.42 (×2) and 3.47 (×2) Å and 3 S at 2.27 Å.", "largest_moments_μB": ["Mo 0.37", "Mo 0.36"], "Bader_charges_e": ["Mo +0.95", "Mo +0.95"], "one_electron_levels_in_the_gap_eV": {"HSE06": ["0.31: up, filled, 72% on Mo, 28% on S", "0.47: up, filled, 74% on Mo, 26% on S", "0.83: up, filled, 61% on Mo, 39% on S", "1.56: up, filled, 72% on Mo, 28% on S", "0.53: down, filled, 74% on Mo, 26% on S", "0.63: down, filled, 74% on Mo, 26% on S", "0.82: down, filled, 61% on Mo, 39% on S"], "r²SCAN+rVV10 with spin–orbit coupling": ["0.30: filled", "0.42: filled", "0.46: filled", "0.56: filled", "0.76 (×2): filled", "1.56: filled"]}, "charge_correction_eV": 0.74, "nearest_atoms": ["Mo 0.00 0.00 -1.10", "Mo 0.00 0.00 1.10", "S 1.92 -1.02 1.76", "S 1.92 -1.02 -1.76", "S -1.92 -1.02 1.76", "S -1.92 -1.02 -1.76", "S 0.00 2.19 -1.71", "S 0.00 2.19 1.70", "Mo -1.60 2.87 0.00", "Mo 1.60 2.87 0.00", "Mo 1.66 -2.70 0.00", "Mo -1.66 -2.70 0.00", "Mo 3.23 0.05 0.00", "Mo -3.23 0.05 0.00", "S 0.00 -3.55 1.51", "S 0.00 -3.55 -1.52"]}], "lowest_neutral_shapes_of_the_search": [{"method": "r²SCAN+rVV10, roughly, in the small cell", "above_the_lowest_eV": 0.0, "net_spin_μB": 0, "structure": "One Mo lies 1.09 Å along the normal from a site of Mo, with 7 Mo at 2.19 and 3.40 (×6) Å and 3 S at 2.27 Å. From it, that site's other neighbours are 3 S at 3.59 Å. One Mo lies 1.09 Å along the normal from a site of Mo, with 7 Mo at 2.19 and 3.40 (×6) Å and 3 S at 2.27 Å."}, {"method": "r²SCAN+rVV10, roughly, in the small cell", "above_the_lowest_eV": 2.12, "net_spin_μB": 0, "structure": "One Mo lies 0.56 Å along the normal and 0.93 Å sideways from a site of Mo, with 6 S at 2.29 (×2), 2.57 (×2), 2.73 and 2.97 Å and 5 Mo at 2.40, 2.66 (×2), 3.29 and 3.49 Å. From it, that site's other neighbours are 1 S at 4.41 Å. One Mo lies 1.06 Å along the normal and 0.96 Å sideways from a site of Mo, with 5 S at 2.27, 2.31, 2.38, 2.56 and 2.63 Å and 4 Mo at 2.40, 2.62, 2.93 and 3.25 Å. The sheet bends by 0.2 Å across the cell."}], "the_same_neutral_atoms_as_another_defect": {"lower_by_eV": {"HSE06": 0.88, "r²SCAN+rVV10": 0.78}, "method": "HSE06", "net_spin_μB": 0, "structure": "One S lies 2.13 Å outwards and 0.39 Å sideways from a site of S, with 1 Mo at 2.11 Å. From it, that site's other neighbours are 3 Mo at 3.85 and 4.33 (×2) Å. One Mo lies 0.36 Å outwards and 0.74 Å sideways from a site of S, with 3 S at 2.11 and 2.46 (×2) Å and 4 Mo at 2.60 (×2), 3.06 and 3.44 Å."}, "run_times": ["r²SCAN+rVV10 single point in our DFT code (48 atoms): 16 s on 4 vCPUs (AMD EPYC).", "r²SCAN+rVV10 rough relaxations of the search, up to eight in turn, in our DFT code, 16 runs (49 atoms): 39 to 2,302 s each on 4 vCPUs (AMD EPYC, Intel Xeon).", "relaxations with a learned potential, and not DFT (49 atoms): 10 s on one shared H100.", "relaxations with the learned potential PET-MAD, and not DFT (49 atoms): 178 s on 16 vCPUs (AMD EPYC).", "r²SCAN+rVV10 single point in our DFT code, 6 runs (108 to 109 atoms): 21 to 60 s each on 16 vCPUs (AMD EPYC).", "r²SCAN+rVV10 relaxation in our DFT code, 7 runs (109 atoms): 37 to 272 s each on 16 vCPUs (AMD EPYC, Intel Xeon).", "HSE06 single point in our DFT code (108 atoms): 13 s on one H200.", "HSE06 relaxation in our DFT code, 8 runs (109 atoms): 65 to 622 s each on 16 vCPUs (AMD EPYC, Intel Xeon).", "r²SCAN+rVV10 search for a lower electronic state in our DFT code, 5 runs (109 atoms): 144 to 221 s each on 16 vCPUs (AMD EPYC).", "HSE06 search for a lower electronic state in our DFT code, 4 runs (109 atoms): 713 to 1,504 s each on 16 vCPUs (AMD EPYC).", "HSE06 relaxation in our DFT code, 3 runs (109 atoms): 18 to 22 s each on one H100.", "screened hybrid single point in our DFT code (108 atoms): 22 s on one H200.", "screened hybrid single point with a search for a lower electronic state in our DFT code, 3 runs (109 atoms): 1,156 to 2,644 s each on 16 vCPUs (AMD EPYC).", "rev-vdW-DF2 single point in our DFT code (108 atoms): 21 s on 16 vCPUs (AMD EPYC).", "rev-vdW-DF2 relaxation with a search for a lower electronic state in our DFT code, 5 runs (109 atoms): 37 to 545 s each on 16 vCPUs (AMD EPYC, Intel Xeon).", "r²SCAN+rVV10 spin–orbit single point in our DFT code (108 atoms): 10 s on one H200.", "r²SCAN+rVV10 spin–orbit single point with a search for a lower electronic state in our DFT code, 4 runs (109 atoms): 138 to 368 s each on 32 vCPUs (AMD EPYC).", "r²SCAN+rVV10 single point in our DFT code (243 atoms): 14 s on one H200.", "r²SCAN+rVV10 relaxation in our DFT code, 4 runs (244 atoms): 88 to 193 s each on 32 vCPUs (AMD EPYC).", "HSE06 search for a lower electronic state in our DFT code, 3 runs (109 atoms): 45 to 52 s each on one H100.", "screened hybrid single point with a search for a lower electronic state in our DFT code, 2 runs (109 atoms): 81 to 93 s each on one H100."]}